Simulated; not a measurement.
{"formula": "LiRuO2", "space_group": "Pnnm", "property": "orbital make-up of the electronic states", "method": {"name": "r²SCAN, with Löwdin's projections of the states", "program": "our DFT code", "known_error": "In our tests on 61 crystals, our DFT code and VASP agreed within 0.05 eV on a centre and 1 point on a share nine times in ten, but another choice of orbitals often changes a share by 10 to 60% of itself, and typically moves a centre by 0.1 eV, or by 0.3 for an early metal's d and 0.7 for a metal's p."}, "notes": ["Our DFT code projects the states on free atoms' orbitals, made orthogonal by Löwdin's method, and our own script averages over energy, so counts and shares are approximate.", "A shell's centre is the mean energy of the middle 80% of its filled states, over all its element's atoms, and its marks are the means around their 10% and 90% points. Its count includes its share of the bonds, so a formally empty shell has one too.", "What a shell has below the lowest energy that is counted, as in the 2s bands of N, O and F, is left out, so its count can be short.", "Energies are from the Fermi level, and states are counted down to −12 eV. A shell may have gaps between its marks, so its centre is a mean and needn't be a level. Weight in a distant band can pull a mark far out, and the centre too.", "Densities of states are of both spins, and are converged to about 5%, except beside narrow peaks and in dips. Those at the Fermi level are averaged over about 0.1 eV, so beside a steep edge they take in its tail.", "The rest of the states lies in shells that aren't named, such as most elements' outer s, or in no orbital, as between the atoms. Most metals' empty p shells aren't projected on, so their neighbours' counts and shares take in part of that weight.", "The remaining notes are on the crystal's structure and ground state.", "Without a U, r²SCAN can turn an insulating oxide or halide with moments into a metal.", "r²SCAN can give a metal moments that are too large, or that the real one lacks, and can choose the wrong order."], "caution": "The crystal's structure or ground state is in some doubt; see the notes after the results.", "structure": {"cell": {"a": 4.978, "b": 5.083, "c": 2.743}, "sites": [["Li", "2a", 0, 0, 0], ["Ru", "2c", 0, 0.5, 0], ["O", "4g", 0.3297, 0.2516, 0]], "relaxed_in": "r²SCAN", "starting_structure": "a calculated one from the Materials Project"}, "values": {"filled_shells": {"Ru 4d": {"electrons_per_atom": 6.4, "centre_eV": -3.08, "lower_mark_eV": -7.3, "upper_mark_eV": -0.4}, "O 2p": {"electrons_per_atom": 5.0, "centre_eV": -5.38, "lower_mark_eV": -7.5, "upper_mark_eV": -2.3}}, "states_at_the_fermi_level_per_eV_per_atom": 0.39, "mean_states_per_eV_per_atom_in_ranges_from_the_fermi_level": {"−1.5 to 0 eV": 0.55, "−0.3 to 0 eV": 0.44, "0 to 0.3 eV": 0.36, "0 to 1.5 eV": 0.23}, "shares_at_the_fermi_level_percent": {"Ru 4d": 70, "O 2p": 27, "the rest": 3}, "states_at_the_fermi_level_per_eV_per_atom_of_its_element": {"Ru 4d": 1.08, "O 2p": 0.21}}, "ground_state": {"method": "r²SCAN", "program": "our DFT code", "energy_above_hull_meV_per_atom": 93, "magnetic_order": "ferromagnetic", "kind_of_order_is_decided_in_this_method": false}, "notes_on_the_results": {"notes": ["Within 1.5 eV of the Fermi level the density of states, per eV and atom and averaged over about 0.1 eV, is highest (0.87) at −0.65 eV. It stays above half of that from −1.03 to −0.12 eV. Within 1.5 eV of the Fermi level it is lowest (0.032) at +1.10 eV.", "The remaining notes are on the crystal's structure and ground state.", "The magnetic order is undecided, since the lowest states are too close to rank with confidence."]}, "run_times": {"this_property": ["Our DFT code, r²SCAN single point with density of states (8 atoms, 637 k-points, 4,056-point k-mesh for the density of states, spin-polarised): 27 s on 16 vCPUs (AMD EPYC)."]}}